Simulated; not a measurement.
{"formula": "BaGa4Te7", "space_group": "Pmn2_1", "property": "effective masses", "method": {"name": "r²SCAN+rVV10 without spin–orbit coupling or phonons, as the bare bands' conductivity masses, averaged over each edge's carriers at 300 K", "program": "The DFT code and BoltzTraP2 26.3.1", "known_error": "In our tests against HSE06 with spin–orbit coupling, r²SCAN's mean masses were 8% off for the electrons of 12 semiconductors and 13% off for the holes of nine, which were mostly too light."}, "notes": ["A carrier's mass is the harmonic mean over directions.", "The distance to the next band is the least at one k-point, among the states within 0.1 eV of the edge.", "Spin–orbit coupling on its heavy atoms can change the masses markedly.", "Coordinates of k are in the reciprocal axes of the conventional cell.", "The remaining notes are on the crystal's structure and ground state.", "The gap in r²SCAN+rVV10 is typically 20 to 30% too narrow, by our tests.", "With spin–orbit coupling a gap in r²SCAN+rVV10 is usually too narrow, so it needn't be nearer the real one than the gap without."], "caution": "Some of these results are doubtful; see the notes after them.", "values": {"electron_mass_mₑ": 0.4, "electron_masses_by_direction_mₑ": {"along a": 0.15, "along c": 1.7, "along b": 2.9}, "electron_density_of_states_mass_mₑ": 1.1, "effective_density_of_conduction_states_at_300_K_per_cm3": 2.8e+19, "conduction_bottom_at": "near k = (0, 0.08, 0)", "distance_to_the_next_conduction_band_eV": 0.3, "hole_mass_mₑ": 0.76, "hole_masses_by_direction_mₑ": {"along b": 0.31, "along a": 2.6, "along c": 3.1}, "hole_density_of_states_mass_mₑ": 1.7, "effective_density_of_valence_states_at_300_K_per_cm3": 5.6e+19, "valence_top_at": "near k = (0.36, 0, 0)", "distance_to_the_next_valence_band_eV": 0.0}, "structure": {"cell": {"a": 16.608, "b": 7.029, "c": 6.74}, "sites": [["Ba", "2a", 0, 0.1447, 0], ["Ga", "4b", 0.1215, 0.6659, 0.334], ["Ga", "4b", 0.2489, 0.179, 0.3481], ["Te", "2a", 0, 0.8646, 0.4677], ["Te", "4b", 0.1111, 0.3154, 0.4547], ["Te", "4b", 0.1111, 0.6908, 0.9491], ["Te", "4b", 0.2394, 0.1839, 0.9528]], "relaxed_in": "r²SCAN+rVV10", "starting_structure": "a calculated one from the Alexandria database"}, "ground_state": {"method": "r²SCAN+rVV10", "program": "dft", "energy_above_hull_meV_per_atom": 24, "magnetic_order": "none"}, "notes_on_the_results": {"notes": ["With spin–orbit coupling the valence top is at Γ, so the holes' masses may differ from these.", "The remaining notes are on the crystal's structure and ground state.", "The ground state's band edges weren't searched for again with spin–orbit coupling, so its gap with that may be too wide."]}, "run_times": {"this_property": ["r²SCAN+rVV10 single point with band energies, 6 runs (24 atoms, 18 k-points): from 16 s (bands at 24 k-points) to 5.6 min (bands at 320 k-points) on 16 vCPUs (AMD EPYC), summing to 20 min.", "r²SCAN+rVV10 single point with band energies (24 atoms, 18 k-points, bands at 2 k-points): 27 s on 4 vCPUs (AMD EPYC).", "BoltzTraP2, band interpolation and Boltzmann transport (24 atoms, 8 bands, 616 irreducible k-points): 9 s on 4 vCPUs (AMD EPYC).", "Together these used 5.3 vCPU-hours."]}}